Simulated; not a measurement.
{"formula": "Zr3TiCu2", "space_group": "P4/mmm", "property": "relaxed structure and formation energy", "method": {"name": "r²SCAN", "program": "dft", "known_error": "On alloys and other crystals with few anions or none in our tests, it missed measured formation enthalpies by 0.05 eV per atom and volumes by 1.5% on average. Its competing phases and elements may have used any of our builds. Put on one zero, their energies agreed within 0.13 meV per atom in nine of ten, but about one magnetic run in fifty ended in another state."}, "notes": ["A learned potential took the relaxation's first steps, and DFT finished it. No distortion of lower symmetry was looked for, except any that an order of spins or orbitals brings, so the crystal may be unstable against one.", "The hull is built from a list of measured and predicted phases of these elements, in the same method. Most of those were relaxed by a learned potential and then loosely by DFT, which in a few left the potential's cell as it was.", "In our tests the cohesive energies of 22 transition metals missed by 0.4 eV per atom on average, and a compound carries its elements' errors in proportion.", "The states at the Fermi level are averaged over about 0.1 eV.", "A label such as Zr1 counts that element's sites, in the structure's order.", "The formation energy is relative to ω-Zr (lower in r²SCAN than its usual form), ω-Ti (lower in r²SCAN than its usual form) and fcc Cu.", "r²SCAN can give a metal moments that are too large, or that the real one lacks, and can choose the wrong order."], "caution": "Some of these results are doubtful; see the notes after them.", "structure": {"cell": {"a": 3.189, "c": 10.791}, "sites": [["Zr", "1a", 0, 0, 0], ["Zr", "2g", 0, 0, 0.3161], ["Ti", "1d", 0.5, 0.5, 0.5], ["Cu", "2h", 0.5, 0.5, 0.1595]], "relaxed_in": "r²SCAN", "before_relaxation": {"source": "a calculated one from the Alexandria database", "space_group": "P4/mmm", "cell": {"a": 3.123, "c": 11.349}, "sites": [["Zr", "1a", 0, 0, 0], ["Zr", "2g", 0, 0, 0.3198], ["Ti", "1d", 0.5, 0.5, 0.5], ["Cu", "2h", 0.5, 0.5, 0.1591]]}}, "values": {"formation_energy_eV_per_atom": -0.057, "energy_above_hull_meV_per_atom": 68, "cohesive_energy_eV_per_atom": 4.98, "band_gap_eV": 0.0, "states_at_fermi_level_per_eV_per_atom": 0.99, "unenhanced_sommerfeld_coefficient_mJ_per_K2_per_mol_of_atoms": 2.33, "density_g_per_cm3": 6.79, "volume_Å3_per_atom": 18.29, "magnetic_order": "ferromagnetic", "kind_of_order_is_decided_in_this_method": false, "net_moment_μB_per_formula_unit": 1.01, "dimensions_of_bonding": 3, "is_polar": false, "nearest_neighbours_Å": {"Zr–Cu": 2.82, "Zr–Ti": 3.0}, "neighbours": {"Zr1": "8 Cu at 2.84 Å and 6 Zr (4 at 3.19 and 2 at 3.41 Å)", "Zr2": "4 Cu at 2.82 Å, 4 Ti at 3.00 Å and 5 Zr (4 at 3.19 and 1 at 3.41 Å)", "Ti": "8 Zr at 3.00 Å and 4 Ti at 3.19 Å [cuboctahedron]", "Cu": "8 Zr (4 at 2.82 and 4 at 2.84 Å) and 4 Cu at 3.19 Å"}, "shortest_distances_of_other_pairs_Å": {"Ti–Cu": 3.67}, "lowest_mixture_of_other_formulas": [{"formula": "Zr2Cu", "space_group": "I4/mmm", "share_of_atoms": 0.75, "formation_energy_eV_per_atom": -0.128, "structure_is_from": "the Materials Project"}, {"formula": "Ti2Cu", "space_group": "I4/mmm", "share_of_atoms": 0.25, "formation_energy_eV_per_atom": -0.117, "structure_is_from": "the Materials Project"}], "energy_above_that_mixture_meV_per_atom": 68}, "notes_on_the_results": {"notes": ["Another state ties with parallel spins, which are shown by convention.", "Another structure of this formula, one from the Materials Project in space group P4mm, lies 53 meV per atom below the crystal. That structure has a formation energy of −0.110 eV per atom and 18.2 Å³ per atom, and is listed with 6 atoms in its primitive cell. On its own mesh of k-points, that structure's gap is zero in r²SCAN.", "The magnetic order is undecided, since the lowest states are too close to rank with confidence."]}, "run_times": {"relaxation_and_ground_state": ["The learned potential PET-MAD, first guess at the structure, which DFT may not use (6 atoms): 11 s on 4 vCPUs (AMD EPYC).", "r²SCAN single point, 8 runs: from 8 s (6 atoms, 100 k-points, spin-polarised) to 41 s (6 atoms, 968 k-points, spin-polarised) on 4 vCPUs, summing to 2.8 min.", "r²SCAN single point, 4 runs (spin-polarised): from 19 s (12 atoms, 484 k-points) to 52 s (24 atoms, 121 k-points, light settings) on 16 vCPUs, summing to 2.2 min.", "r²SCAN relaxation (6 atoms, 384 k-points, spin-polarised, 4 steps): 10 s on 16 vCPUs (AMD EPYC).", "r²SCAN single point, 4 runs (12 atoms, 144 k-points, spin-polarised, light settings): 37 s to 2.6 min each on 4 vCPUs, summing to 6.3 min.", "r²SCAN single point with band energies (6 atoms, 968 k-points, bands at 196 k-points, spin-polarised): 11 s on 16 vCPUs (AMD EPYC).", "Together these used 78 vCPU-minutes."]}}